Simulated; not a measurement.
{"formula": "KLuCoO3", "space_group": "Cmcm", "property": "electric field gradients and quadrupole couplings", "method": {"name": "r²SCAN+U (U = 2.3 eV on Co)", "program": "dft", "known_error": "In our tests on 74 crystals, none a known magnet or with a U, 83 quadrupole couplings lay typically 10% from the measured ones, but small ones can be far off, and in four salts with nearly degenerate d orbitals Fe's Mössbauer splittings were mostly 1.6 to 3 times too large."}, "notes": ["The gradients are for atoms at rest. Vzz is the tensor's principal value of largest size. A coupling is the size of eQVzz/h, for the isotope's tabulated quadrupole moment Q (Stone, IAEA, INDC(NDS)-0833, 2021). A site's number counts its element's sites in the structure's order.", "Spin–orbit coupling is left out, which can move the gradients at and beside Lu. In our tests it moved some heavy elements' by next to nothing, and Bi's in Bi₂Se₃ by over half.", "The gradients are those of the magnetic state, whose order, uneven filling of the orbitals or slight distortion can give a site a gradient or an asymmetry that the structure's symmetry forbids. Where it makes a site's atoms differ, the largest is given. An NQR line leaves out the hyperfine field of that order, which would split it.", "The remaining notes are on the crystal's structure and ground state.", "In our tests on oxides, the gap in r²SCAN with a U missed measured ones by 0.5 eV on average, and was about as often too wide as too narrow.", "r²SCAN+U can choose the wrong magnetic order, or give one to a crystal that really has none."], "caution": "Some of these results are doubtful; see the notes after them.", "values": {"sites": {"K": {"Vzz_1e21_V_per_m2": 2.17, "asymmetry": 0.41, "isotope": "39K", "quadrupole_coupling_size_MHz": 3.16, "highest_NQR_line_MHz": 1.62}, "Lu": {"Vzz_1e21_V_per_m2": -18.4, "asymmetry": 0.86, "isotope": "175Lu", "quadrupole_coupling_size_MHz": 1555, "highest_NQR_line_MHz": 306}, "Co": {"Vzz_1e21_V_per_m2": 9.19, "asymmetry": 0.31, "Vzz_axis": "along b", "isotope": "59Co", "quadrupole_coupling_size_MHz": 93.3, "highest_NQR_line_MHz": 19.8}, "O1": {"Vzz_1e21_V_per_m2": 3.63, "asymmetry": 0.62, "isotope": "17O", "quadrupole_coupling_size_MHz": 2.25, "highest_NQR_line_MHz": 0.633}, "O2": {"Vzz_1e21_V_per_m2": 4.46, "asymmetry": 0.18, "isotope": "17O", "quadrupole_coupling_size_MHz": 2.76, "highest_NQR_line_MHz": 0.824}}}, "structure": {"cell": {"a": 3.453, "b": 12.22, "c": 8.942}, "sites": [["K", "4c", 0, 0.2825, 0.25], ["Lu", "4a", 0, 0, 0], ["Co", "4c", 0, 0.5548, 0.25], ["O", "4c", 0, 0.9657, 0.25], ["O", "8f", 0, 0.3892, 0.5507]], "relaxed_in": "r²SCAN+U (U = 2.3 eV on Co)", "starting_structure": "a calculated one from the Open Quantum Materials Database"}, "ground_state": {"method": "r²SCAN+U", "program": "dft", "energy_above_hull_meV_per_atom": 120, "magnetic_order": "antiferromagnetic"}, "notes_on_the_results": {"notes": ["By Löwdin's projections, Co's d orbitals hold 7.30 electrons, and dxy + dx²−y² − (dxz + dyz)/2 − dz² is +0.07, with z along the axis of Vzz. These counts move charge from anions to cations, so they compare only between sites with like neighbours, and to about 0.03 electron. A positive imbalance makes Vzz more positive, but uneven p orbitals, which aren't counted, often outweigh it.", "Where the asymmetry is near 1, Vzz's sign and axis say little.", "The remaining notes are on the crystal's structure and ground state.", "The electrons with a U may settle in several states, and this is the lowest that a search found in this cell."]}, "run_times": {"this_property": ["r²SCAN+U single point with electric field gradients (24 atoms, 120 k-points, spin-polarised): 25 s on 16 vCPUs (AMD EPYC).", "r²SCAN+U single point (24 atoms, 120 k-points, spin-polarised): 45 s on 16 vCPUs (AMD EPYC).", "Together these used 19 vCPU-minutes."]}}